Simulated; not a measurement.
{"formula": "ScPtSb", "space_group": "F-43m", "property": "surface energy and band edges", "of": {"face": "(1 0 0)", "terminations": ["Pt, with ScSb at 1.59 Å beneath it as cut", "ScSb, with Pt at 1.59 Å beneath it as cut"]}, "method": {"name": "r²SCAN on a slab, with HSE06 for the band edges that are marked so", "program": "dft", "known_error": "In our tests on ten faces, ionisation energies were on average 0.4 eV off in HSE06 and 0.8 in r²SCAN, and up to 1.1 and 1.7 too low (MgO), and seven faces' affinities 0.3 and 0.4 eV off on average, and up to 0.9 and 1.2; the surface energy is untested."}, "notes": ["The band edges given are the crystal's own.", "The surface stress is rough: in our test on one face of a metal, it went from 0.8 to 1.9 N/m with the mesh and the thickness.", "The cut breaks 9.9 Pt–Sb (2.75 Å), 9.9 Sc–Pt (2.75 Å) and 9.9 Sc–Sb (3.18 Å) bonds per nm², for the two new faces together.", "The slab's two sides differ, so its energy and stress are their means, and any pair of numbers is in the order of the terminations.", "The slab is bare and stoichiometric. A learned potential (PET-OMat) chose its cut and starting positions, from which r²SCAN relaxed it, with its middle held. A reconstruction may have been missed.", "The remaining notes are on the crystal's structure and ground state.", "With spin–orbit coupling a gap in r²SCAN is usually too narrow, so it needn't be nearer the real one than the gap without."], "caution": "Some of these results are doubtful; see the notes after them.", "values": {"mean_surface_energy_J_per_m2": 1.52, "ionisation_energy_eV": [4.26, 3.74], "electron_affinity_eV": [3.51, 2.99], "ionisation_energy_hse06_eV": [4.17, 3.77], "electron_affinity_hse06_eV": [3.23, 2.83], "work_function_eV": [3.89, 3.37], "mean_tensile_surface_stress_averaged_over_directions_N_per_m": 0.4, "outer_atoms_move_out_from_slab_middle_A": [{"Pt": -0.3}, {"Sc": -0.08, "Sb": 0.1}]}, "structure": {"cell": {"a": 6.352}, "sites": [["Sc", "4a", 0, 0, 0], ["Pt", "4c", 0.25, 0.25, 0.25], ["Sb", "4b", 0.5, 0.5, 0.5]], "relaxed_in": "r²SCAN", "starting_structure": "a calculated one from the Materials Project", "slab": {"atoms": 21, "thickness_A": 22.2, "surface_cell": {"a": 4.49, "b": 4.49, "gamma": 90.0}}}, "ground_state": {"method": "r²SCAN", "program": "dft", "energy_above_hull_meV_per_atom": 0, "magnetic_order": "none"}, "notes_on_the_results": {"notes": ["The slab has no gap, because its faces have states of their own or charge passes between them. Moments or a larger reconstruction could open a gap and lower the energy.", "HSE06 was run on a mesh that is coarse for a slab with no gap, so its band edges are less sure.", "The values leave out spin–orbit coupling, which takes the crystal's gap from 0.75 to 0.59 eV, and can move both band edges.", "Another cut of this face gives 1.4 J/m².", "The remaining notes are on the crystal's structure and ground state.", "Without spin–orbit coupling, a narrow gap in r²SCAN of a compound of Sb, Te, Hg or Tl can be too wide as well as too narrow."]}, "run_times": {"this_property": ["The learned potential PET-OMat, first guess at the structure, which DFT may not use (3 atoms): 12 s on 4 vCPUs (AMD EPYC).", "The learned potential PET-OMat, screening and relaxations of candidate slabs, 4 runs (at most 128 atoms): from 20 s (1 face) to 60 s (8 faces) on 16 vCPUs, summing to 2.4 min.", "r²SCAN relaxation in a fixed cell, 11 runs (cell with vacuum): from 16 s (15 atoms, 25 k-points, 5 steps) to 2.4 min (66 atoms, 9 k-points, 6 steps) on 16 vCPUs (AMD EPYC), summing to 10 min.", "r²SCAN single point, 16 runs: from 26 s (15 atoms, 169 k-points, cell with vacuum) to 5.0 min (66 atoms, 49 k-points, cell with vacuum) on 16 vCPUs (AMD EPYC), summing to 21 min.", "r²SCAN single point, 14 runs: from 11 s (3 atoms, 490 k-points) to 84 s (3 atoms, 3,393 k-points) on 4 vCPUs (AMD EPYC), summing to 9.6 min.", "r²SCAN single point with band energies, 3 runs (cell with vacuum): from 93 s (42 atoms, 81 k-points, bands at 16 k-points) to 4.5 min (66 atoms, 16 k-points, bands at 20 k-points) on 16 vCPUs (AMD EPYC), summing to 7.8 min.", "r²SCAN single point with band energies, 2 runs (3 atoms, bands at 1 k-point): 5 s (7×7×7 k-mesh) and 6 s (6×6×6 k-mesh) on 4 vCPUs (AMD EPYC).", "HSE06 single point (3 atoms, 6×6×6 k-mesh): 8 s on 16 vCPUs (Intel Xeon).", "HSE06 single point, 4 runs (cell with vacuum): from 6.0 min (15 atoms, 25 k-points) to 93 min (48 atoms, 6 k-points) on 16 vCPUs (AMD EPYC), summing to 2.6 h.", "Together these used 54 vCPU-hours.", "These runs were for 6 cuts of its faces together."]}}